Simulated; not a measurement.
{"formula": "BiCmV2O8", "space_group": "I-4m2", "property": "relaxed structure and formation energy", "method": {"name": "r²SCAN", "program": "dft", "known_error": "On compounds of Pa to Cm in our tests, with or without rVV10, it missed over 50 measured formation enthalpies by 0.07 to 0.08 eV per atom and 147 volumes by 2.2% on average."}, "notes": ["DFT took every step of the relaxation. No distortion of lower symmetry was looked for, except any that an order of spins or orbitals brings, so the crystal may be unstable against one.", "The values with spin–orbit coupling rest on a further run, with no atom moved and the spins started along c. All the others leave it out. With Pa to Cm we haven't tested the coupling's effect on the formation energy against measurement, and it can differ much between functionals and between programs.", "The hull is built from a list of measured and predicted phases of these elements, in the same method. Most of those were relaxed by a learned potential and then loosely by DFT, which in a few left the potential's cell as it was.", "In our tests the cohesive energies of 22 transition metals missed by 0.4 eV per atom on average, and a compound carries its elements' errors in proportion.", "In our tests the cohesive energies of Th to Cm missed by up to 1 eV per atom.", "Without spin–orbit coupling, which lowers free atoms of Tl, Pb, Bi and Po, the cohesive energy is too high.", "The density takes Cm's mass number as 247.", "A label such as V1 counts that element's sites, in the structure's order.", "Our list of phases has no other structure of this formula, so none was compared.", "Nearly all the compounds of Cm from which the hull is built are copies of like elements' compounds, so a missing competing phase is likelier than usual.", "Curium has no stable isotope, so this crystal is radioactive.", "With spin–orbit coupling a gap in r²SCAN is usually too narrow, so it needn't be nearer the real one than the gap without.", "r²SCAN can choose the wrong magnetic order, or give one to a crystal that really has none."], "caution": "Some of these results are doubtful; see the notes after them.", "structure": {"cell": {"a": 7.305, "c": 6.425}, "sites": [["Bi", "2a", 0, 0, 0], ["Cm", "2c", 0, 0.5, 0.25], ["V", "2b", 0, 0, 0.5], ["V", "2d", 0, 0.5, 0.75], ["O", "8i", 0.1812, 0, 0.6692], ["O", "8i", 0.3196, 0, 0.0802]], "relaxed_in": "r²SCAN", "before_relaxation": {"source": "a calculated one, made by putting other elements into a structure from the Materials Project or the Crystallography Open Database, with its cell estimated from like compounds, by learned potentials and a fit to DFT's volumes", "space_group": "I-4m2", "cell": {"a": 7.334, "c": 6.424}, "sites": [["Bi", "2a", 0, 0, 0], ["Cm", "2c", 0, 0.5, 0.25], ["V", "2b", 0, 0, 0.5], ["V", "2d", 0, 0.5, 0.75], ["O", "8i", 0.1801, 0, 0.6709], ["O", "8i", 0.3193, 0, 0.0802]]}}, "values": {"formation_energy_eV_per_atom": -2.642, "energy_above_hull_meV_per_atom": 2, "cohesive_energy_eV_per_atom": 5.82, "band_gap_eV": 2.74, "gap_is_direct": false, "least_direct_gap_eV": 2.89, "density_g_per_cm3": 6.64, "volume_Å3_per_atom": 14.29, "magnetic_order": "ferromagnetic", "kind_of_order_is_decided_in_this_method": false, "net_moment_μB_per_formula_unit": 7.0, "formation_energy_with_spin_orbit_eV_per_atom": -2.588, "band_gap_with_spin_orbit_eV": 2.02, "dimensions_of_bonding": 3, "is_polar": false, "nearest_neighbours_Å": {"V–O": 1.71, "Bi–O": 2.39, "Cm–O": 2.39}, "neighbours": {"Bi": "8 O (4 at 2.39 and 4 at 2.50 Å) [distorted BiO₈ triangular dodecahedron]", "Cm": "8 O (4 at 2.39 and 4 at 2.50 Å) [distorted CmO₈ triangular dodecahedron]", "V1": "4 O at 1.71 Å [VO₄ tetrahedron, angles 101 to 114°]", "V2": "4 O at 1.71 Å [VO₄ tetrahedron, angles 101 to 114°]", "O1": "1 V at 1.71 Å, 1 Cm at 2.39 Å and 1 Bi at 2.50 Å", "O2": "1 V at 1.71 Å, 1 Bi at 2.39 Å and 1 Cm at 2.50 Å"}, "shortest_distances_of_other_pairs_Å": {"Bi–V": 3.21, "Cm–V": 3.21, "Bi–Cm": 3.99, "V–V": 3.99}, "lowest_mixture_of_other_formulas": [{"formula": "BiVO4", "space_group": "I4_1/a", "share_of_atoms": 0.5, "formation_energy_eV_per_atom": -2.116, "structure_is_from": "the Materials Project"}, {"formula": "CmVO4", "space_group": "I4_1/amd", "share_of_atoms": 0.5, "formation_energy_eV_per_atom": -3.172, "structure_is_by_analogy": true}], "energy_above_that_mixture_meV_per_atom": 2}, "notes_on_the_results": {"notes": ["The lowest orders that were compared lie within 1 meV per magnetic atom of each other, so in this method the crystal would order only below about 10 K, if at all, unless other pairs of spins couple more strongly.", "Through its 8 O, Bi shares edges with 4 Cm and 2 V, and corners with 4 V. Through its 8 O, Cm shares edges with 4 Bi and 2 V, and corners with 4 V. Through its 4 O, V1 shares edges with 2 Bi, and corners with 4 Cm. Through its 4 O, V2 shares edges with 2 Cm, and corners with 4 Bi.", "The formation energy is relative to rhombohedral Bi, antiferromagnetic distorted double hcp Cm, bcc V and O₂ molecules.", "The relaxed crystal is itself among the listed phases, one built by analogy with a form of SmBiV₂O₈.", "The magnetic order is undecided, since the lowest states are too close to rank with confidence.", "The gap depends on the order: in r²SCAN and on the same k-points, another state, with opposed spins and no net moment, has a gap that is 0.17 eV wider.", "The band gap is indirect, from the zone-boundary point k = (0.5, 0.5, 0) to Γ. Both edges of the gap belong to the majority spin. The least direct gap within one spin lies at Γ. Here k is in the reciprocal axes of the conventional cell.", "Without spin–orbit coupling, a wide gap in r²SCAN of an oxide of Bi is typically within about 10% of the measured edge of absorption."]}, "run_times": {"relaxation_and_ground_state": ["r²SCAN single point, 6 runs (spin-polarised): from 17 s (12 atoms, 45 k-points) to 91 s (12 atoms, 256 k-points) on 4 vCPUs, summing to 6.2 min.", "r²SCAN single point, 4 runs (spin-polarised): from 23 s (24 atoms, 32 k-points, light settings) to 70 s (24 atoms, 128 k-points) on 16 vCPUs (AMD EPYC), summing to 2.8 min.", "r²SCAN relaxation (12 atoms, 45 k-points, spin-polarised, 6 steps): 46 s on 4 vCPUs (AMD EPYC).", "r²SCAN single point with band energies (12 atoms, 256 k-points, bands at 61 k-points, spin-polarised): 35 s on 16 vCPUs (AMD EPYC).", "r²SCAN single point with band energies, 3 runs (12 atoms, spin-polarised): from 18 s (32 k-points, bands at 13 k-points) to 1.7 min (256 k-points, bands at 15 k-points) on 4 vCPUs, summing to 2.9 min.", "r²SCAN+SOC single point with band energies (12 atoms, 32 k-points, bands at 13 k-points): 94 s on 4 vCPUs (AMD EPYC).", "r²SCAN+SOC single point with band energies (12 atoms, 32 k-points, with a search for the band edges over many further k-points): 1.7 min on 16 vCPUs (AMD EPYC).", "Together these used 2.1 vCPU-hours."]}}